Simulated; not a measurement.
{"title": "The resistivity that dilute Pt adds to NiSi", "method": "Plane-wave PAW DFT in our DFT code, at 570 eV with a Fermi–Dirac smearing of 0.1 eV. In a small cell of 64 sites, r²SCAN relaxed each defect from one or more shaken starts with no symmetry, and the lowest end was searched for lower electronic and magnetic states in each functional but LAK, which is run without spin, and only where r²SCAN finds no moment. A moment that gains under 0.01 eV is dropped. That form, and up to two within 0.2 eV of it, were then relaxed with their symmetry held in a large cell of 192 sites at the crystal's own lattice, which chose between them. The resistivity is that of a lone defect in the infinite metal, to all orders in the large cell's self-consistent potential (on 3×3×3 k-points), and is averaged over its equivalent sites and orientations. One at.% is one defect for each 100 of the crystal's atoms. PBEsol, RPBE and LAK take the same structure, scaled to their own volume of the crystal. It's the cold, dilute limit, with no phonons, clusters or Kondo effect, and with no spin–orbit coupling unless that is named.", "our tests": "In our r²SCAN tests on about ten symmetric defects in six good metals, a denser mesh or a smearing of 0.04 eV changed the resistivity by at most 2%, and a cell of half the size by at most 4% (or 5% for one very weak scatterer). On 28 impurities' places, about twice as many fresh starts of the same kinds found nothing lower by more than about 0.01 eV, but other kinds of start often did. The functionals' spread is no bound on the error. Where H, B, C, N, O, F, P, S, Cl or Ar stands for a host atom, it was also searched from farther off that site. That found a lower form or pair at about one site in five, as their records say. Other guests had that search only in a few roomy hosts. About 600 of the searched sites also had a wider search in VASP, which led to a still lower form or pair at about 4% of them, so some of the rest probably have one too.", "lab check": "This method passed its lab check on elemental metals. The main method differed from the measured residual resistivities of 67 solutes and vacancies, in 12 elemental metals, by 30% on average, where our limit for passing is 35%. The 6 vacancies were off by a factor of 1.6 on average (5 too high), and the 12 solutes in cobalt by a factor of 1.6 on average (11 too low). The worst was a magnetic solute, too low by a factor of 4.9 in r²SCAN, but within a quarter in three other functionals. The main method differed from 6 less certain values, among them Ru's only two, by a factor of 2.3 on average. We found no measurement for Rh, Ir or a compound.", "host": {"formula": "NiSi", "structure": "MnP type", "space group": "Pnma (62)", "a, b and c in r²SCAN, Å": [5.112, 3.343, 5.573]}, "defects": [{"defect": "Pt on the Ni site", "the added resistivity in the dilute limit, in µΩ·cm per at.%, as a mean over directions": {"r²SCAN": 1.91, "PBEsol": 1.85, "RPBE": 1.81, "LAK": 1.98}, "the methods' range, as % of their mean": 9, "that resistivity along each axis, in r²SCAN": {"a": 1.87, "b": 1.43, "c": 2.42}, "that resistivity from the small cell, in r²SCAN": {"relaxed": 1.84, "with the host's atoms left on their sites": 1.28, "relaxed, with spin–orbit coupling": 1.99}, "the relaxed defect, in r²SCAN": {"nearest atoms' distances from it, Å (and those of their sites in the perfect crystal)": ["1 Si at 2.36 (2.26)", "2 Si at 2.39 (2.29)", "1 Si at 2.48 (2.36)", "2 Si at 2.48 (2.41)", "1 Ni at 2.66 (2.62)", "1 Ni at 2.69 (2.66)", "2 Ni at 2.74 (2.70)"], "largest move of a host atom, Å": 0.12, "swelling of the crystal at a fixed number of sites, Å³, from the stress": 7.0, "Bader charge, e": -1.71, "host atoms' median Bader charges, e": {"Ni": -0.52, "Si": 0.52}}, "search": {"starts": 1}}, {"defect": "Pt on the Si site", "the added resistivity in the dilute limit, in µΩ·cm per at.%, as a mean over directions": {"r²SCAN": 13.1, "PBEsol": 12.6, "RPBE": 12.7, "LAK": 13.7}, "the methods' range, as % of their mean": 8, "that resistivity along each axis, in r²SCAN": {"a": 9.54, "b": 13.1, "c": 16.8}, "that resistivity from the small cell, in r²SCAN": {"relaxed": 13.9, "with the host's atoms left on their sites": 23.6, "relaxed, with spin–orbit coupling": 14.4}, "the relaxed defect, in r²SCAN": {"nearest atoms' distances from it, Å (and those of their sites in the perfect crystal)": ["2 Si at 2.47 (2.64)", "2 Ni at 2.50 (2.23)", "1 Ni at 2.51 (2.38)", "2 Ni at 2.57 (2.41)", "1 Ni at 2.58 (2.44)", "1 Si at 2.99 (3.05)", "1 Si at 3.02 (3.15)"], "largest move of a host atom, Å": 0.28, "distance from the site's middle, Å": 0.12, "swelling of the crystal at a fixed number of sites, Å³, from the stress": 4.2, "Bader charge, e": -0.82, "host atoms' median Bader charges, e": {"Ni": -0.52, "Si": 0.53}}, "search": {"starts": 1}, "doubts": ["Some of these results are doubtful; see the notes after them."], "notes_on_the_results": {"doubts": ["In r²SCAN it lies 0.2 eV above two separate defects, Pt on the Ni site and Ni on the Si site, so it's probably only metastable against parting into those."]}}], "where it sits": {"about": "Each place's energy over the lowest one's, in eV, with any host atom that it replaces returned to the crystal. Vibrations are left out, and this doesn't say how much dissolves. The energies depend on the host's chemical potentials, and are given at the two outer bounds, where one of its own point defects costs nothing. A compound that forms a second phase first can stop an eV or more short of either. A functional is left out if those defects lack it, or if in it they would form by themselves. A place that is lowest at both bounds is lowest at any composition, and otherwise these don't settle it.", "at the bound that is rich in Ni": {"on the Ni site": {"r²SCAN": 0.0, "PBEsol": 0.0, "RPBE": 0.0}, "on the Si site": {"r²SCAN": 0.23, "PBEsol": 0.17, "RPBE": 0.23}}, "at the bound that is rich in Si": {"on the Ni site": {"r²SCAN": 0.0, "PBEsol": 0.0, "RPBE": 0.0}, "on the Si site": {"r²SCAN": 4.44, "PBEsol": 4.3, "RPBE": 3.98}}, "halfway between those": {"on the Ni site": {"r²SCAN": 0.0, "PBEsol": 0.0, "RPBE": 0.0}, "on the Si site": {"r²SCAN": 2.33, "PBEsol": 2.23, "RPBE": 2.11}}}, "series": ["The resistivity of Pt in place of an atom in conductors for wiring", "The resistivity of foreign atoms on the Ni site of NiSi", "The resistivity of foreign atoms on the Si site of NiSi"], "structures, in r²SCAN": {"crystal": {"primitive vectors, Å": [[0.0, -3.3428, 0.0], [-5.1118, 0.0, 0.0], [0.0, 0.0, -5.5733]], "atoms, Å": ["Ni -5.0729 -2.5071 -1.7332", "Ni -2.5949 -0.8357 -4.5198", "Ni -0.039 -0.8357 -3.8401", "Ni -2.517 -2.5071 -1.0535", "Si -4.1978 -2.5071 -5.1098", "Si -3.47 -0.8357 -2.3232", "Si -0.914 -0.8357 -0.4635", "Si -1.6419 -2.5071 -3.2501"], "supercell, in primitive vectors": [[-3, 2, 0], [-3, -2, 0], [3, 0, 2]]}, "Pt on the Ni site": {"place in the crystal, Å": [-5.073, -2.507, -1.733], "nearest atoms, from there": ["Pt -0.024 0 0.015", "Si -1.756 0 -1.59", "Si -0.979 1.758 1.33", "Si -0.979 -1.758 1.33", "Si 1.654 -1.713 -0.629", "Si 1.654 1.713 -0.629", "Si 0.926 0 2.307", "Ni 2.579 0 0.69", "Ni -2.598 0 0.685", "Ni -0.074 1.695 -2.133", "Ni -0.074 -1.695 -2.133", "Ni 0.006 -3.369 -0.004", "Ni 0.006 3.369 -0.004", "Si 0.875 0 -3.389", "Si 3.442 0 -1.524", "Ni -0.079 -1.69 3.491", "Ni -0.079 1.69 3.491", "Si -3.52 1.68 -0.592", "Si -3.52 -1.68 -0.592", "Si -1.68 3.348 -1.514", "Si -1.68 -3.348 -1.514", "Si 0.882 3.346 2.196", "Si 0.882 -3.346 2.196", "Ni 2.487 -1.672 -2.8", "Ni 2.487 1.672 -2.8", "Ni 2.487 1.686 2.797", "Ni 2.487 -1.686 2.797"]}, "Pt on the Si site": {"place in the crystal, Å": [-4.198, -2.507, -5.11], "nearest atoms, from there": ["Pt -0.061 0 0.1", "Ni 1.771 0 -1.614", "Si -1.727 -1.57 -0.835", "Si -1.727 1.57 -0.835", "Ni -0.905 0 -2.335", "Ni 1.682 -1.822 0.599", "Ni 1.682 1.822 0.599", "Ni -1.082 1.864 1.426", "Ni -1.082 -1.864 1.426", "Si 2.465 0 1.746", "Si -2.508 0 1.815", "Si 0.716 -1.694 2.74", "Si 0.716 1.694 2.74", "Si -0.003 -3.316 -0.004", "Si -0.003 3.316 -0.004", "Si 0.73 1.65 -2.791", "Si 0.73 -1.65 -2.791", "Ni -0.881 0 3.378", "Ni -3.43 0 -1.522", "Si 3.3 1.676 -0.946", "Si 3.3 -1.676 -0.946", "Ni -3.527 1.682 0.595", "Ni -3.527 -1.682 0.595", "Ni 1.689 3.345 -1.534", "Ni 1.689 -3.345 -1.534", "Ni -0.876 3.303 -2.186", "Ni -0.876 -3.303 -2.186"]}}, "run_times": ["r²SCAN relaxation of the perfect crystal in our DFT code (8 atoms): 19 s on 8 vCPUs (AMD EPYC).", "r²SCAN relaxations from several starts, without symmetry, in our DFT code, 2 runs (64 atoms): 284 to 307 s each on 16 vCPUs (AMD EPYC).", "r²SCAN search for lower electronic states in our DFT code, 2 runs (64 atoms): 284 to 305 s each on 16 vCPUs (AMD EPYC).", "PBEsol stresses of the perfect crystal, for its volume, in our DFT code (8 atoms): 35 s on 8 vCPUs (AMD EPYC).", "PBEsol search for lower electronic states in our DFT code, 2 runs (64 atoms): 117 to 144 s each on 16 vCPUs (AMD EPYC).", "RPBE stresses of the perfect crystal, for its volume, in our DFT code (8 atoms): 35 s on 8 vCPUs (AMD EPYC).", "RPBE search for lower electronic states in our DFT code, 2 runs (64 atoms): 123 to 127 s each on 16 vCPUs (AMD EPYC).", "r²SCAN relaxation in our DFT code, 2 runs (192 atoms): 254 to 268 s each on 16 vCPUs (AMD EPYC).", "r²SCAN residual resistivity in our DFT code, 6 runs (64 to 192 atoms): 93 to 398 s each on 16 vCPUs (AMD EPYC).", "PBEsol residual resistivity in our DFT code, 2 runs (192 atoms): 228 to 230 s each on 16 vCPUs (AMD EPYC).", "RPBE residual resistivity in our DFT code, 2 runs (192 atoms): 218 to 250 s each on 16 vCPUs (AMD EPYC).", "LAK stresses of the perfect crystal, for its volume, in our DFT code (8 atoms): 39 s on 8 vCPUs (AMD EPYC).", "LAK residual resistivity in our DFT code, 2 runs (192 atoms): 275 to 294 s each on 16 vCPUs (AMD EPYC).", "r²SCAN+SOC residual resistivity in our DFT code, 2 runs (64 atoms): 488 to 792 s each on 16 vCPUs (AMD EPYC).", "r²SCAN single point on the perfect supercell in our DFT code, 2 runs (64 to 192 atoms): 13 to 29 s each on 16 vCPUs (AMD EPYC).", "PBEsol single point on the perfect supercell in our DFT code (192 atoms): 24 s on 16 vCPUs (AMD EPYC).", "RPBE single point on the perfect supercell in our DFT code (192 atoms): 25 s on 16 vCPUs (AMD EPYC).", "r²SCAN stresses of the perfect crystal, for its volume, in our DFT code (8 atoms): 59 s on 8 vCPUs (AMD EPYC)."]}